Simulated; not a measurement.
{"formula": "PaCuGeO", "space_group": "P4/nmm", "property": "plasma frequency and Fermi velocity", "method": {"name": "r²SCAN", "program": "The DFT code and BoltzTraP2 26.3.1", "known_error": "In our tests on 28 metals, its plasma frequencies missed the measured ones by 13% in the median and were mostly too high, most of all in the magnets Fe and FeSn, at 1.7 and 2.6 times the measured."}, "notes": ["BoltzTraP2 interpolated the bands from 14366 irreducible k-points. The sums over the Fermi surface are at 300 K, without spin–orbit coupling. The plasma frequency is Drude's, unscreened. All electrons are taken to have one mean free path λ, which isn't calculated. Correlations that make electrons heavier are left out.", "In reality an actinide's 5f bands are much changed by spin–orbit coupling and by correlation, which are left out, so these figures are only a rough guide wherever those bands reach the Fermi level.", "The remaining notes are on the crystal's structure and ground state.", "Few compounds of Pa have been made, so a missing competing phase is likelier than usual.", "DFT can miss strong correlation in the 5f bands of protactinium, so the real states at the Fermi level may be quite different.", "r²SCAN puts Cu's and Ag's filled d levels too high, so such a compound's gap is typically 0.6 to 1.1 eV too narrow, and can close."], "caution": "Some of these results are doubtful; see the notes after them.", "structure": {"origin_choice": 2, "cell": {"a": 3.884, "c": 8.132}, "sites": [["Pa", "2c", 0.25, 0.25, 0.3364], ["Cu", "2a", 0.75, 0.25, 0], ["Ge", "2c", 0.25, 0.25, 0.8215], ["O", "2b", 0.75, 0.25, 0.5]], "relaxed_in": "r²SCAN", "starting_structure": "a calculated one from the Alexandria database"}, "values": {"plasma_frequency_eV": 1.3, "rms_fermi_velocity_1e5_m_per_s": 2.15, "resistivity_times_mean_free_path_1e-16_ohm_m2": 66.7, "lowest_plasma_frequency_eV": 0.87, "highest_plasma_frequency_eV": 1.47, "resistivity_times_mean_free_path_along_best_axis_1e-16_ohm_m2": 53.1, "resistivity_times_mean_free_path_along_worst_axis_1e-16_ohm_m2": 136}, "ground_state": {"method": "r²SCAN", "program": "dft", "energy_above_hull_meV_per_atom": 0, "magnetic_order": "none"}, "notes_on_the_results": {"notes": ["The plasma frequency is 1.47 eV in the ab plane and 0.87 along c, with a root mean square of 1.30. On their own k-mesh, these sums have 0.21 states per eV and atom at the Fermi level.", "The resistivity times λ is 53.1 × 10⁻¹⁶ Ω m² in the ab plane and 136 along c, with a harmonic mean of 66.7.", "In this method it has few carriers, whose number rests on a slight overlap of the bands, so these figures are only rough."]}, "run_times": {"this_property": ["r²SCAN single point with band energies, 2 runs (8 atoms, 384 k-points): 22 s (bands at 165 k-points) and 28 s (bands at 72 k-points) on 4 vCPUs (Intel Xeon).", "r²SCAN single point with band energies, 24 runs (8 atoms, 384 k-points): from 5 s (bands at 320 k-points) to 37 s (bands at 1,596 k-points) on 16 vCPUs, summing to 7.2 min.", "BoltzTraP2, band interpolation and Boltzmann transport, 5 runs (8 atoms, 7 bands): from 5 s (72 irreducible k-points) to 63 s (2,601 irreducible k-points) on 4 vCPUs (AMD EPYC), summing to 92 s.", "BoltzTraP2, band interpolation and Boltzmann transport, 2 runs (8 atoms, 7 bands): 4.3 min (7,140 irreducible k-points) and 15 min (14,366 irreducible k-points) on 32 vCPUs.", "Together these used 12 vCPU-hours."]}}